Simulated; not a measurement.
{"formula": "Sc2MnInC", "space_group": "P4/mmm", "property": "Bader charges", "method": {"name": "r²SCAN, with Bader's analysis of the density", "program": "our DFT code", "known_error": "In our tests on over 100 crystals, our DFT code's and VASP's mean charges of an element differed by 0.01 e in the median, and by about 0.3 e at most, in perchlorates, where our DFT code's match a calculation with all the electrons."}, "notes": ["A Bader charge is not an oxidation state: in a salt it's usually smaller, and in an alloy it also counts how the atoms share the space.", "Our own script averages the atoms' charges, and gives any maximum of the density on a bond between two like atoms of a non-metal or metalloid to those atoms.", "Electrons between the atoms, as in an electride, count as an atom's unless the density has a maximum there.", "The remaining notes are on the crystal's structure and ground state.", "r²SCAN can give a metal moments that are too large, or that the real one lacks, and can choose the wrong order."], "values": {"mean_charges_e": {"Sc": 1.55, "Mn": 0.47, "In": -1.49, "C": -2.08}, "mean_basin_volumes_Å3": {"Sc": 11.2, "Mn": 15.3, "In": 31.6, "C": 15.1}}, "structure": {"cell": {"a": 4.567, "c": 4.049}, "sites": [["Sc", "2e", 0, 0.5, 0.5], ["Mn", "1a", 0, 0, 0], ["In", "1c", 0.5, 0.5, 0], ["C", "1b", 0, 0, 0.5]], "relaxed_in": "r²SCAN", "starting_structure": "a calculated one from the Alexandria database"}, "ground_state": {"method": "r²SCAN", "program": "our DFT code", "energy_above_hull_meV_per_atom": 0, "magnetic_order": "antiferromagnetic"}, "run_times": {"this_property": ["Our DFT code, r²SCAN single point with Bader charges (10 atoms, 512 k-points, spin-polarised): 37 s on 4 vCPUs (AMD EPYC)."]}}